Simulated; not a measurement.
{"material": "amorphous SiO₂/largely crystalline HfO₂ with an oxide layer of 75% Lu and 25% Ge", "family": "dipole layers between amorphous silica and largely crystalline hafnia", "design": {"dopant": "Ge", "codopant": "Lu", "share": 75}, "added_cations_1e14_per_cm2": {"Ge": 1.81, "Lu": 5.44}, "method": "Learned potentials made this structure. NEP89 quenched the two films, and PET-MAD relaxed them, and then, with every mass set to 25 u, melted the middle of the stack at 5000 K, held it at 3200 K for 4.5 ps, cooled it to 1400 K in 9 ps and then to 100 K, and relaxed it. r²SCAN at 500 eV (PAW, Γ point, dipole correction) then relaxed it for up to 12 steps, towards 0.12 eV/Å. Atoms tagged 0 stayed where the potentials put them, and those tagged 2 moved as one body. The undoped stacks' and crystalline oxides' values were calculated beforehand in the DFT code, with the same PAW files. A threshold shift is the vacuum step of a blank, which is the same stack with a layer of HfO₂, less this stack's.", "check_against_measurements": "This method missed its check: for six elements, differences between mean shifts were 0.32 V off, where 0.25 was allowed and predicting no change gives 0.44. That supports a large change's direction, and not its size. The other quantities are unchecked. No measured shift was compared for Ge. No measured shift was compared for Lu.", "limits": "There is no silicon channel, gate metal or fixed charge, and the layer was put at the interface by hand. The potentials have no explicit long-range electrostatics. PET-MAD's energies favour large dipoles more than r²SCAN's do, so it probably exaggerates differences between layers. The slab's free faces can set its gap. The melt's height is fixed by an assumed volume for each oxide, which the added thickness mostly repeats.", "note": "This is one small glass. Its step scatters from glass to glass by 0.6 to 1.2 V, depending on the layer, so only the mean of many is a prediction. A state's shares are as the DFT code divides it among the atoms, and another division would give other shares.", "zero_of_the_shifts": "The blank only adds HfO₂ to HfO₂, which should shift nothing, yet its vacuum step lies 0.26 ± 0.05 V from that of the stack with no layer, for an unknown cause. So the zero of these shifts is unsure by about that much, and those from the blank were mostly more negative than the measured ones. This layer's mean shift is negative from the blank and positive from the stack with no layer, so the calculation doesn't show which way it moves a threshold.", "threshold_shift_of_all_cells_V": {"mean": -0.256, "standard_error": 0.082, "cells": 127, "mean_from_the_stack_with_no_layer": 0.015}, "r2SCAN": {"vacuum_step_hafnia_less_silica_eV": -1.71, "slab_gap_eV": 4.106, "highest_filled_state_shares": {"O": 0.92, "Si": 0.03, "Hf": 0.0, "Ge": 0.0, "Lu": 0.05}, "lowest_empty_state_shares": {"O": 0.38, "Si": 0.0, "Hf": 0.62, "Ge": 0.0, "Lu": 0.0}, "threshold_shift_V": 0.033, "largest_force_left_eV_per_angstrom": 0.114, "dopants": {"Ge": {"effective_coordination_number": 3.92, "oxygen_bond_angstrom": 1.753, "share_of_its_oxygens_on_Si": 0.12, "share_of_its_oxygens_on_Hf": 0.75}, "Lu": {"effective_coordination_number": 5.2, "oxygen_bond_angstrom": 2.2, "share_of_its_oxygens_on_Si": 0.39, "share_of_its_oxygens_on_Hf": 0.57}}, "Si_O_Si_bridges": 44, "oxygens_on_one_Si": 8, "O_O_bonds": 0}, "structure_from_the_learned_potentials": {"cell_angstrom": [10.5, 10.5, 29.0], "elements": "O O O O Si O O Si Si Si O O Si O O O O Si Si O O O O O Si Si O Si O O O O O Si Si Si O Si Si Si Si O O O O O O Si O O O O O O O O O O Si Si Si O O Si O O Si O O O Si O O O Hf O O Hf O O O Hf O O Hf O Hf Hf O O O O Hf Hf Hf O O O Hf Hf O O O O O O O Hf Hf Hf Hf O O Hf Hf O O O O Hf O O Hf Hf O Hf O Hf O O O Hf O O O O O O Hf O O O O O O O Ge O Lu O Lu Lu O O O O O O Lu O O Lu Ge O Lu", "tags": "010010111110011101101110100110101000000001110010011010100001000001101110212112121222212221121112211222222211111112221111121121121212121222221211111111111111111111111", "positions_angstrom": [[6.782, 2.084, 7.563], [6.725, 7.318, 10.471], [2.41, 1.189, 8.361], [6.141, 0.869, 5.324], [1.251, 7.194, 11.845], [6.708, 7.78, 6.592], [4.823, 7.181, 12.425], [9.181, 0.995, 12.017], [10.36, 5.446, 9.832], [9.062, 8.426, 12.51], [4.276, 4.143, 13.383], [4.824, 8.987, 5.445], [7.979, 6.825, 7.01], [5.152, 2.239, 12.001], [4.591, 6.265, 9.827], [0.688, 6.746, 10.389], [10.348, 5.186, 8.246], [2.544, 0.37, 9.751], [8.234, 7.249, 9.929], [9.706, 1.882, 7.966], [1.6, 1.142, 10.774], [7.998, 7.802, 13.516], [8.97, 8.326, 10.882], [5.014, 4.557, 7.761], [5.283, 0.852, 11.192], [10.426, 5.354, 6.63], [1.465, 5.712, 6.178], [1.008, 4.31, 12.229], [2.153, 9.359, 9.358], [2.702, 5.34, 8.456], [0.471, 4.216, 10.694], [10.083, 3.88, 6.074], [1.979, 3.064, 12.544], [9.359, 0.531, 8.8], [7.016, 2.098, 5.951], [4.957, 0.007, 6.052], [5.346, 5.989, 5.502], [6.513, 0.741, 8.421], [1.21, 9.049, 8.084], [5.143, 7.518, 6.112], [9.977, 2.309, 6.42], [8.815, 5.758, 10.232], [7.941, 1.811, 12.595], [10.186, 4.353, 13.153], [9.336, 6.486, 6.135], [7.905, 10.429, 8.439], [3.956, 0.223, 10.518], [2.366, 6.455, 7.329], [0.948, 1.643, 6.085], [5.63, 10.252, 12.333], [6.249, 1.116, 9.948], [7.331, 5.355, 7.2], [8.861, 10.029, 12.747], [8.602, 1.874, 5.611], [4.016, 3.838, 10.343], [1.222, 7.476, 7.874], [6.362, 3.542, 5.551], [3.753, 7.246, 6.975], [2.174, 0.802, 6.765], [5.523, 6.478, 11.143], [5.979, 4.816, 6.48], [10.334, 9.829, 8.359], [5.356, 10.391, 7.65], [4.13, 4.898, 9.077], [1.809, 9.721, 6.737], [2.393, 8.258, 11.81], [4.802, 3.808, 11.853], [3.577, 0.885, 5.944], [9.35, 0.87, 10.398], [5.95, 4.954, 11.615], [1.622, 1.461, 12.369], [8.545, 7.534, 8.33], [7.708, 5.641, 21.85], [7.709, 2.115, 17.595], [2.456, 6.76, 22.146], [7.346, 7.122, 17.761], [0.459, 6.038, 15.236], [9.458, 1.508, 22.148], [7.668, 9.863, 18.391], [7.706, 8.167, 21.658], [6.234, 2.205, 15.148], [4.206, 4.176, 23.246], [4.198, 2.92, 21.663], [5.957, 8.133, 23.609], [2.456, 1.511, 22.148], [5.126, 10.064, 15.404], [5.958, 6.759, 22.141], [4.206, 9.426, 23.244], [2.459, 5.326, 23.676], [0.476, 0.888, 17.534], [10.11, 9.38, 18.968], [0.704, 8.166, 21.66], [7.797, 8.156, 19.41], [4.24, 8.576, 16.31], [3.91, 2.767, 19.318], [5.96, 5.325, 23.67], [0.705, 2.917, 21.665], [5.956, 7.273, 19.96], [0.918, 7.886, 15.787], [5.958, 1.509, 22.146], [9.458, 2.881, 23.618], [2.454, 8.133, 23.616], [5.957, 0.073, 23.673], [2.458, 0.075, 23.674], [4.206, 0.394, 21.854], [7.706, 2.917, 21.662], [2.269, 3.68, 18.528], [7.569, 3.382, 16.02], [7.734, 2.587, 19.549], [6.09, 5.625, 18.325], [3.997, 8.318, 19.535], [3.308, 5.009, 16.081], [5.402, 7.211, 15.344], [0.707, 9.422, 23.245], [7.708, 9.421, 23.243], [9.458, 0.072, 23.674], [4.571, 2.116, 17.563], [2.524, 6.771, 19.957], [1.304, 7.015, 17.637], [9.271, 10.059, 16.983], [9.426, 7.025, 19.974], [7.708, 0.392, 21.856], [0.76, 7.788, 19.48], [2.779, 5.453, 17.962], [9.456, 8.13, 23.612], [0.772, 0.554, 19.498], [4.456, 4.728, 19.087], [7.709, 4.175, 23.243], [5.943, 1.825, 19.947], [9.456, 5.324, 23.672], [2.469, 1.789, 15.614], [0.708, 4.174, 23.249], [2.476, 1.467, 20.027], [5.956, 2.884, 23.614], [0.321, 9.979, 15.405], [0.708, 0.39, 21.855], [0.709, 5.639, 21.856], [2.456, 2.884, 23.62], [9.459, 6.758, 22.143], [4.198, 8.169, 21.66], [9.518, 1.545, 19.997], [4.206, 5.643, 21.855], [8.195, 5.239, 15.09], [4.819, 9.522, 18.167], [0.052, 7.782, 12.842], [9.603, 3.265, 15.728], [1.606, 0.456, 16.159], [2.151, 9.341, 19.607], [7.568, 7.213, 15.46], [2.617, 0.493, 13.147], [6.925, 0.507, 13.898], [3.937, 6.109, 14.15], [2.833, 7.923, 14.764], [0.058, 1.407, 12.753], [7.808, 10.46, 15.781], [7.438, 4.468, 19.163], [2.368, 9.442, 16.734], [4.205, 7.065, 17.902], [6.089, 0.556, 17.224], [1.823, 5.742, 12.503], [9.45, 8.162, 16.404], [4.135, 3.042, 15.599], [9.892, 4.725, 14.821], [6.092, 4.576, 16.639], [3.744, 9.242, 12.948]]}, "structure_after_r2SCAN": {"cell_angstrom": [10.5, 10.5, 29.0], "elements": "O O O O Si O O Si Si Si O O Si O O O O Si Si O O O O O Si Si O Si O O O O O Si Si Si O Si Si Si Si O O O O O O Si O O O O O O O O O O Si Si Si O O Si O O Si O O O Si O O O Hf O O Hf O O O Hf O O Hf O Hf Hf O O O O Hf Hf Hf O O O Hf Hf O O O O O O O Hf Hf Hf Hf O O Hf Hf O O O O Hf O O Hf Hf O Hf O Hf O O O Hf O O O O O O Hf O O O O O O O Ge O Lu O Lu Lu O O O O O O Lu O O Lu Ge O Lu", "tags": "010010111110011101101110100110101000000001110010011010100001000001101110212112121222212221121112211222222211111112221111121121121212121222221211111111111111111111111", "positions_angstrom": [[6.782, 2.084, 7.563], [6.789, 7.318, 10.44], [2.41, 1.189, 8.361], [6.141, 0.869, 5.324], [1.319, 7.201, 11.805], [6.708, 7.78, 6.592], [4.882, 7.163, 12.339], [9.245, 1.043, 11.998], [10.41, 5.438, 9.821], [9.141, 8.466, 12.423], [4.352, 4.143, 13.284], [4.824, 8.987, 5.445], [7.979, 6.825, 7.01], [5.187, 2.211, 11.981], [4.626, 6.262, 9.794], [0.728, 6.743, 10.374], [10.348, 5.186, 8.246], [2.538, 0.361, 9.734], [8.299, 7.241, 9.92], [9.706, 1.882, 7.966], [1.607, 1.133, 10.762], [8.025, 7.813, 13.334], [9.068, 8.352, 10.805], [5.014, 4.557, 7.761], [5.293, 0.852, 11.126], [10.426, 5.354, 6.63], [1.465, 5.712, 6.178], [1.108, 4.306, 12.141], [2.16, 9.351, 9.35], [2.702, 5.34, 8.456], [0.604, 4.201, 10.602], [10.083, 3.88, 6.074], [2.069, 3.061, 12.496], [9.359, 0.531, 8.8], [7.016, 2.098, 5.951], [4.957, 0.007, 6.052], [5.346, 5.989, 5.502], [6.513, 0.741, 8.421], [1.21, 9.049, 8.084], [5.143, 7.518, 6.112], [9.977, 2.309, 6.42], [8.877, 5.756, 10.259], [8.007, 1.858, 12.581], [10.246, 4.347, 12.993], [9.336, 6.486, 6.135], [7.905, 10.429, 8.439], [3.966, 0.238, 10.466], [2.366, 6.455, 7.329], [0.948, 1.643, 6.085], [5.697, 10.198, 12.175], [6.262, 1.192, 9.918], [7.331, 5.355, 7.2], [8.932, 10.059, 12.686], [8.602, 1.874, 5.611], [4.04, 3.818, 10.319], [1.222, 7.476, 7.874], [6.362, 3.542, 5.551], [3.753, 7.246, 6.975], [2.174, 0.802, 6.765], [5.596, 6.454, 11.08], [5.979, 4.816, 6.48], [10.334, 9.829, 8.359], [5.356, 10.391, 7.65], [4.13, 4.898, 9.077], [1.809, 9.721, 6.737], [2.444, 8.275, 11.73], [4.882, 3.788, 11.776], [3.577, 0.885, 5.944], [9.381, 0.905, 10.385], [6.036, 4.919, 11.513], [1.669, 1.466, 12.347], [8.545, 7.534, 8.33], [7.737, 5.639, 21.546], [7.734, 2.089, 17.309], [2.485, 6.758, 21.843], [7.377, 7.118, 17.508], [0.496, 6.012, 15.068], [9.487, 1.507, 21.844], [7.667, 9.875, 18.183], [7.735, 8.165, 21.354], [6.229, 2.159, 14.969], [4.235, 4.174, 22.943], [4.227, 2.918, 21.36], [5.986, 8.131, 23.306], [2.485, 1.509, 21.844], [5.069, 10.083, 15.115], [5.987, 6.757, 21.838], [4.235, 9.424, 22.941], [2.488, 5.324, 23.373], [0.461, 0.909, 17.262], [10.116, 9.388, 18.693], [0.732, 8.165, 21.357], [7.828, 8.154, 19.142], [4.221, 8.615, 16.09], [3.916, 2.787, 19.042], [5.989, 5.323, 23.366], [0.734, 2.915, 21.362], [5.978, 7.259, 19.68], [0.899, 7.905, 15.492], [5.986, 1.507, 21.843], [9.486, 2.88, 23.314], [2.483, 8.131, 23.312], [5.986, 0.071, 23.369], [2.487, 0.073, 23.37], [4.235, 0.392, 21.551], [7.735, 2.915, 21.359], [2.262, 3.703, 18.317], [7.569, 3.387, 15.758], [7.768, 2.582, 19.252], [6.101, 5.627, 18.052], [4.008, 8.313, 19.26], [3.328, 4.97, 15.861], [5.416, 7.253, 15.17], [0.735, 9.42, 22.941], [7.736, 9.419, 22.94], [9.486, 0.07, 23.371], [4.56, 2.113, 17.306], [2.536, 6.772, 19.677], [1.339, 7.053, 17.351], [9.274, 10.053, 16.751], [9.458, 7.017, 19.684], [7.736, 0.39, 21.552], [0.78, 7.798, 19.174], [2.772, 5.456, 17.703], [9.485, 8.128, 23.309], [0.801, 0.562, 19.199], [4.471, 4.736, 18.797], [7.737, 4.173, 22.939], [5.979, 1.812, 19.648], [9.485, 5.322, 23.368], [2.365, 1.905, 15.394], [0.736, 4.172, 22.946], [2.507, 1.458, 19.734], [5.985, 2.882, 23.311], [0.275, 10.002, 15.136], [0.736, 0.388, 21.551], [0.738, 5.637, 21.552], [2.484, 2.882, 23.316], [9.488, 6.756, 21.839], [4.227, 8.167, 21.357], [9.544, 1.545, 19.705], [4.235, 5.641, 21.552], [8.221, 5.243, 14.839], [4.822, 9.534, 17.909], [0.13, 7.818, 12.828], [9.618, 3.28, 15.575], [1.565, 0.499, 15.852], [2.17, 9.339, 19.314], [7.57, 7.214, 15.261], [2.657, 0.469, 13.101], [6.932, 0.466, 13.751], [3.956, 6.098, 14.028], [2.845, 7.904, 14.574], [0.113, 1.449, 12.756], [7.747, 10.331, 15.594], [7.452, 4.459, 18.863], [2.352, 9.511, 16.444], [4.203, 7.071, 17.635], [6.089, 0.566, 16.989], [1.91, 5.747, 12.451], [9.461, 8.161, 16.173], [4.133, 3.008, 15.346], [9.921, 4.722, 14.65], [6.116, 4.603, 16.355], [3.827, 9.225, 12.868]]}, "run_times": ["melt and quench of 2 cells with the learned potential PET-MAD, 64 runs (165 atoms): 2,014 to 6,081 s each on 4 vCPUs (AMD EPYC, Intel Xeon).", "r²SCAN relaxation, 128 runs (165 atoms): 111 to 1,196 s each on 16 vCPUs (AMD EPYC, Intel Xeon).", "HSE06 single point, 4 runs (165 atoms): 721 to 975 s each on 16 vCPUs (AMD EPYC, Intel Xeon)."]}